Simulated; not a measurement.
{"step": "Pt(cyclo[C(CH2)CHCHCHCH])* → Pt* + cyclo[C(CH2)CHCHCHCH]*", "face": "Pt(111)", "about": "Part of a network of reactions for the thermal atomic layer deposition of Pt on itself. The slab was cut from the crystal at rev-vdW-DF2's lattice (a = 3.954 Å), and is 6.8 Å thick, with its lowest 50% of atoms held. In rev-vdW-DF2's tests of this slab with Cl, CO and an adatom, a finer k-mesh than the energies' moved an energy of adsorption by up to 0.02 eV (1.5%), a wider cell (where the site was the same) by 0.03 eV (1.7%), and more held layers by 0.04 eV (2.7%), where the percentages are of those energies' mean size.", "method": "Plane-wave PAW DFT in our DFT code. rev-vdW-DF2 made the structures and vibrations, from starts that learned potentials proposed, and r²SCAN+rVV10, optB88-vdW and RPBE are single points on those structures. optB88-vdW is close kin to rev-vdW-DF2, so their agreement shows little, and RPBE has no dispersion, so it binds large fragments too weakly. A star marks what is adsorbed. Each fragment is alone in its cell on a clean face, where a film that grows is crowded and rough. Energies are electronic, with no zero-point energy unless they say so. The slab is Pt76, with its lowest 38 atoms held, in a cell of 1.29 nm² by 25 Å, with a dipole correction. Its k-mesh is 2×2 shifted for structures and 3×3 shifted for energies, which are extrapolated from a Gaussian smearing of 0.2 eV. Each energy had a search for lower electronic states. rev-vdW-DF2's also tested for a magnet, and the other methods have spin only where it found one. Wavenumbers are with the slab held still, so by the reduced mass the stretch of a bond to one of its atoms is too low, by up to about half where that atom is much the lighter. Reactants and products are each at their lowest found, and apart, from runs that aren't among those timed here. Atoms count as bonded within 1.22 times the sum of their covalent radii plus 0.1 Å, and hollows of different stacking aren't told apart.", "search": "The learned potential PET-MAD began 32 scans, and refined the lowest, which it also tried at 24 other places. Another learned potential climbed from 32 copies of the lowest tops. DFT tried 2 of the lowest paths, and a lower one may exist. Moves between sites and conformers are taken to be faster than the step. One calculator jumped between all these structures, which is the likely cause of any warning on its trajectory's energy.", "known_errors": ["Against 15 barriers of small molecules on Ru, Rh, Ir and NiAl, derived from measurements (three are those of functionals that match molecular beams, one of them RPBE), the mean absolute error was 0.41 eV (46% of the mean size) in rev-vdW-DF2, 0.50 (55%) in r²SCAN+rVV10, 0.35 (39%) in optB88-vdW and 0.16 (18%) in RPBE. On average rev-vdW-DF2 put the 7 from the gas 0.56 eV (77%) too low, the 5 splittings on the surface 0.29 eV (31%) too low and the 3 recombinations 0.28 eV (22%) too high. In rev-vdW-DF2, 29 differences between them of over 0.2 eV (0.87 on average) were 58% off, and 86% had the right sign. So rev-vdW-DF2 missed our pass mark (0.2 eV and 25%, with differences under 50% off and 85% right in sign). RPBE met it. Trends between faces are barely tested. No measured case had a halogen, a precursor or a large ligand, or was on Mo or a silicide.", "In all 26 whole reactions that were checked against tabulated enthalpies (of metal halides, carbonyls and RuO₄), all four methods put the way from the gaseous precursor to the film too far uphill, by a mean 1.6 to 1.9 eV a molecule (47% to 57% of the mean size). Their spread doesn't show this error, and how it's shared among the steps is unknown.", "A random 162 steps were searched again on PET-MAD alone, about three times as hard and from another seed. In rev-vdW-DF2 its top was over 0.1 eV lower (about 14% of a typical barrier) in 24, and that much higher in 11. Only 10 of the lower ones were converged saddles that lead to the products, and those were at most 0.5 eV lower.", "As a test of the program alone, VASP made r²SCAN+rVV10 single points on the same structures for 1099 steps of smaller fragments without spin. Its barriers differed from our DFT code's by a mean 0.004 eV (0.6% of their mean size), and by at most 0.03."], "outcome": "The top is a saddle that was converged on DFT's forces, with a negative curvature along its mode. DFT relaxations from its two sides gave the structures before and after it. Those could stop at 0.05 eV/Å, so either may be a shelf and no true minimum.", "top_above_the_reactants_eV": {"rev-vdW-DF2": 0.4, "r²SCAN+rVV10": 0.4, "optB88-vdW": 0.43, "RPBE": 0.57, "range": "0.17 eV, 38% of their mean size (0.03 eV without RPBE)"}, "reaction_energy_eV": {"rev-vdW-DF2": -0.1, "r²SCAN+rVV10": -0.19, "optB88-vdW": -0.07, "RPBE": 0.01, "range": "0.20 eV, of values near zero (0.12 eV without RPBE)", "signs": "too near zero to tell"}, "rates": {"about": "By transition-state theory, at kT/h over the highest in free energy of the top and the two sides, with no tunnelling, diffusion or count of equivalent paths. Where two fragments meet, a constant is per site, and is to be multiplied by both coverages. The adsorbate's atoms vibrate harmonically on a rigid slab, with imaginary modes and those under 50 cm⁻¹ raised to that, which understates the entropy of what is loosely bound.", "°C": [200, 300, 400], "forward": {"rev-vdW-DF2_zero_point_change_to_the_top_eV": -0.03, "rev-vdW-DF2_prefactor_over_the_top_at_300_°C_per_s": "2.5e+12", "log10_rate_constant_per_s": {"rev-vdW-DF2": [8.4, 9.1, 9.6], "r²SCAN+rVV10": [8.4, 9.1, 9.6], "optB88-vdW": [8.1, 8.9, 9.4], "RPBE": [6.7, 7.7, 8.4], "range": [1.7, 1.4, 1.2], "range_without_RPBE": [0.3, 0.2, 0.2]}}, "backward": {"rev-vdW-DF2_zero_point_change_to_the_top_eV": -0.05, "rev-vdW-DF2_prefactor_over_the_top_at_300_°C_per_s": "3.2e+12", "log10_rate_constant_per_s": {"rev-vdW-DF2": [7.6, 8.5, 9.1], "r²SCAN+rVV10": [6.7, 7.8, 8.5], "optB88-vdW": [7.7, 8.6, 9.2], "RPBE": [7.1, 8.1, 8.7], "range": [1.0, 0.8, 0.7], "range_without_RPBE": [1.0, 0.8, 0.7]}}}, "in_rev-vdW-DF2": {"apart": {"Pt(cyclo[C(CH2)CHCHCHCH])*": "Pt to 3 Pt; C to 1 Pt (×4)", "Pt*": "Pt to 3 Pt", "cyclo[C(CH2)CHCHCHCH]*": "C to 1 Pt (×5)"}, "along_the_path": {"before": {"eV_against_the_top_on_the_structures_mesh": -0.41, "parting_Pt1–C10_Å": 2.04, "bonded": "Pt to 3 Pt; C to 1 Pt (×5)"}, "top": {"eV_against_the_top_on_the_structures_mesh": 0.0, "parting_Pt1–C10_Å": 2.65, "bonded": "Pt to 3 Pt; C to 1 Pt (×5)"}, "after": {"eV_against_the_top_on_the_structures_mesh": -0.26, "parting_Pt1–C10_Å": 3.34, "bonded": "Pt to 3 Pt; C to 1 Pt (×5)"}}, "at_the_top": {"bonds_to_the_slab_Å": {"Pt1–Pt(s)": [2.52, 2.58, 2.65], "C2–Pt(s)": [2.11], "C5–Pt(s)": [2.33], "C6–Pt(s)": [2.09], "C8–Pt(s)": [2.18], "C12–Pt(s)": [2.21]}, "own_bonds_Å": {"C2–C5": 1.46, "C5–C6": 1.49, "C6–C8": 1.5, "C8–C10": 1.44, "C5–C12": 1.45, "C10–C12": 1.46}, "bader_charge_e": 0.03, "bader_charges_e": {"Pt1": -0.07, "C2": -0.04, "C5": -0.04, "C6": -0.04, "C8": -0.05, "C10": -0.06, "C12": -0.05}, "work_function_eV": {"clean": 5.95, "with_it": 4.75}, "d_band_centre_of_the_bonded_atoms_when_clean_eV": -2.18, "largest_move_of_a_slab_atom_Å": 0.21, "wavenumbers_cm-1": "67i 78 97 121 137 148 229 332 363 376 486 556 606 644 681 746 777 838 849 873 906 919 961 988 1008 1013 1141 1189 1251 1280 1300 1361 1417 2796 2972 3004 3050 3078 3094", "structure_Å": "Pt1 0.00 0.00 1.87; C2 -4.42 -4.27 2.19; H3 -3.78 -5.07 2.59; H4 -5.41 -4.24 2.67; C5 -3.77 -2.96 2.11; C6 -4.57 -1.71 2.03; H7 -5.49 -1.66 2.62; C8 -3.58 -0.59 2.20; H9 -3.89 0.36 2.64; C10 -2.30 -1.17 2.48; H11 -1.56 -0.69 3.16; C12 -2.37 -2.62 2.28; H13 -1.62 -3.30 2.67; Pt(s) -0.33 -1.50 -0.13; Pt(s) -0.74 1.60 0.00; Pt(s) 1.91 0.35 0.07; Pt(s) -4.83 -4.69 0.17; Pt(s) -2.56 -3.04 0.12; Pt(s) -5.21 -1.81 0.04; Pt(s) -2.92 -0.15 0.16"}}, "doubts": ["Some of these results are doubtful; see the notes after them."], "notes_on_the_results": {"doubts": ["Pt(cyclo[C(CH2)CHCHCHCH])* has a ring that lies on the slab, and holds its Pt by only one carbon, so it's well on the way to splitting."]}, "run_times": ["a search for a fragment's poses with the learned potential PET-MAD (89 atoms): 885 s on 16 vCPUs (Intel Xeon).", "a search for a step's saddles with the learned potential PET-MAD (89 atoms): 1,342 s on 16 vCPUs (Intel Xeon).", "rev-vdW-DF2 search for a saddle and its ends in our DFT code, with the learned potential PET-MAD choosing the steps (89 atoms): 3,018 s on 16 vCPUs (Intel Xeon).", "rev-vdW-DF2 relaxation of a slab in our DFT code (76 atoms): 85 s on 16 vCPUs (Intel Xeon).", "rev-vdW-DF2 single point on a slab in our DFT code, with a search for lower electronic states, 3 runs (76 to 89 atoms): 26 to 1,820 s each on 16 vCPUs (AMD EPYC, Intel Xeon).", "r²SCAN+rVV10 single point on a slab in our DFT code, with a search for lower electronic states, 2 runs (76 to 89 atoms): 201 to 911 s each on 16 vCPUs (AMD EPYC, Intel Xeon).", "optB88-vdW single point on a slab in our DFT code, with a search for lower electronic states, 2 runs (76 to 89 atoms): 100 to 106 s each on 16 vCPUs (AMD EPYC, Intel Xeon).", "RPBE single point on a slab in our DFT code, with a search for lower electronic states, 2 runs (76 to 89 atoms): 88 to 104 s each on 16 vCPUs (AMD EPYC, Intel Xeon).", "searches for saddles and their ends with a learned potential, and not DFT (89 atoms): 19 s on one shared H100.", "rev-vdW-DF2 force constants of an adsorbate by finite differences in our DFT code, 3 runs (89 atoms): 455 to 1,055 s each on 16 vCPUs (AMD EPYC, Intel Xeon)."]}